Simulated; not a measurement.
{"formula": "GdO(IO3)", "space_group": "Pca2_1", "property": "relaxed structure and formation energy", "method": {"name": "r²SCAN+rVV10", "program": "our DFT code", "known_error": "On layered crystals in our tests, it missed measured formation enthalpies by 0.08 eV per atom and volumes by 1.9% on average. Its competing phases and elements may have used any of our builds. Put on one zero, their energies agreed within 0.13 meV per atom in nine of ten, but about one magnetic run in fifty ended in another state."}, "notes": ["A learned potential took the relaxation's first steps, and DFT finished it. No distortion of lower symmetry was looked for, except any that an order of spins or orbitals brings, so the crystal may be unstable against one.", "The values with spin–orbit coupling rest on a further run, with no atom moved and the spins started along c. All the others leave it out. In our tests on six compounds, our DFT code and VASP differed by 0.01 eV per atom on average in the coupling's effect on the formation energy.", "The hull is built from a list of measured and predicted phases of these elements, in the same method. Most of those were relaxed by a learned potential and then loosely by DFT, which in a few left the potential's cell as it was.", "A label such as O1 counts that element's sites, in the structure's order.", "Our list of phases has no other structure of this formula, so none was compared.", "The gap in r²SCAN+rVV10 is typically 20 to 30% too narrow, by our tests.", "r²SCAN+rVV10 can choose the wrong magnetic order, or give one to a crystal that really has none."], "structure": {"cell": {"a": 5.605, "b": 10.886, "c": 5.583}, "sites": [["Gd", "4a", 0.01, 0.1035, 0], ["I", "4a", 0.0042, 0.3625, 0.4934], ["O", "4a", 0.1357, 0.2202, 0.382], ["O", "4a", 0.1442, 0.7183, 0.2445], ["O", "4a", 0.244, 0.9907, 0.7498], ["O", "4a", 0.2524, 0.4365, 0.1579]], "relaxed_in": "r²SCAN+rVV10", "before_relaxation": {"source": "a guess, made by putting other elements into another crystal's structure, and relaxing or resizing it with learned potentials", "space_group": "Pca2_1", "cell": {"a": 5.628, "b": 11.002, "c": 5.616}, "sites": [["Gd", "4a", 0.0094, 0.1025, 0], ["I", "4a", 0.0074, 0.3585, 0.4997], ["O", "4a", 0.1309, 0.217, 0.3851], ["O", "4a", 0.1425, 0.721, 0.247], ["O", "4a", 0.244, 0.9906, 0.7503], ["O", "4a", 0.2462, 0.4295, 0.1588]]}}, "values": {"formation_energy_eV_per_atom": -1.905, "energy_above_hull_meV_per_atom": 0, "cohesive_energy_eV_per_atom": 4.76, "band_gap_eV": 2.99, "gap_is_direct": false, "least_direct_gap_eV": 3.15, "density_g_per_cm3": 6.79, "volume_Å3_per_atom": 14.19, "magnetic_order": "antiferromagnetic", "kind_of_order_is_decided_in_this_method": true, "net_moment_μB_per_formula_unit": 0.0, "formation_energy_with_spin_orbit_eV_per_atom": -1.894, "band_gap_with_spin_orbit_eV": 2.92, "dimensions_of_bonding": 2, "is_polar": true, "nearest_neighbours_Å": {"I–O": 1.82, "Gd–O": 2.24}, "neighbours": {"Gd": "8 O (7 at 2.24 to 2.58 and 1 at 3.14 Å) [2 more O at 3.68 to 3.74 Å]", "I": "4 O (3 at 1.82 to 1.85 and 1 at 2.47 Å) [IO₃ trigonal pyramid]", "O1": "1 I at 1.82 Å and 2 Gd at 2.45 and 2.58 Å", "O2": "1 I at 1.85 Å and 2 Gd at 2.56 and 3.14 Å", "O3": "4 Gd at 2.24 to 2.31 Å", "O4": "2 I at 1.83 and 2.47 Å (131° apart)"}, "shortest_distances_of_other_pairs_Å": {"Gd–Gd": 3.59}, "lowest_mixture_of_other_formulas": [{"formula": "Gd3IO8", "space_group": "Cmcm", "share_of_atoms": 0.526, "formation_energy_eV_per_atom": -2.653, "structure_is_by_analogy": true}, {"formula": "Gd(IO3)3", "space_group": "P2_1/c", "share_of_atoms": 0.456, "formation_energy_eV_per_atom": -1.108, "structure_is_from": "the Materials Project"}, {"formula": "I2", "share_of_atoms": 0.018}], "energy_above_that_mixture_meV_per_atom": -4}, "notes_on_the_results": {"notes": ["Through its 8 O, Gd shares edges with 8 Gd, and corners with 4 I. Through its 4 O, I shares corners with 4 Gd and 2 I (I–O–I 131°).", "The strongest bonds, judged by their lengths, form layers, and the shortest contact between those is I–O at 2.78 Å.", "The formation energy is relative to ferromagnetic hcp Gd, solid I₂ and O₂ molecules.", "The relaxed crystal is itself among the listed phases, one built by analogy with a form of BiIO₄.", "The band gap is indirect, from the zone-boundary point k = (0.5, 0.5, 0) to Γ. The least direct gap lies at Γ. Here k is in the reciprocal axes of the conventional cell."]}, "run_times": {"relaxation_and_ground_state": ["The learned potential PET-OMat, first guess at the structure, which DFT may not use (24 atoms): 11 s on 4 vCPUs (AMD EPYC).", "Our DFT code, r²SCAN+rVV10 single point, 7 runs (24 atoms, spin-polarised): from 26 s (18 k-points, light settings) to 2.1 min (24 k-points) on 4 vCPUs (Intel Xeon), summing to 10 min.", "Our DFT code, r²SCAN+rVV10 single point, 10 runs (spin-polarised, light settings): from 11 s to 20 s (both of those: 48 atoms, 8 k-points) on 16 vCPUs (Intel Xeon), summing to 2.6 min.", "Our DFT code, r²SCAN+rVV10 relaxation, 4 runs (24 atoms, spin-polarised): from 44 s (144 k-points, 2 steps) to 2.3 min (144 k-points, 3 steps) on 16 vCPUs (Intel Xeon), summing to 5.7 min.", "Our DFT code, r²SCAN+rVV10 single point with band energies, 4 runs (24 atoms, spin-polarised): from 19 s (18 k-points, bands at 13 k-points) to 2.7 min (144 k-points, bands at 94 k-points) on 16 vCPUs (Intel Xeon), summing to 5.1 min.", "Our DFT code, r²SCAN+rVV10+SOC single point with band energies (24 atoms, 18 k-points, bands at 13 k-points): 45 s on 16 vCPUs (Intel Xeon).", "Together these used 4.5 vCPU-hours."]}}